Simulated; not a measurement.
{"formula": "Ba2VSi2O8", "space_group": "P4bm", "property": "surface energy and band edges", "of": {"face": "(0 0 1)", "terminations": ["half a plane of Ba, with 4 O at 1.81 Å beneath it as cut", "half a plane of Ba, with 3 O at 1.15 Å beneath it as cut"]}, "method": {"name": "r²SCAN+U (U = 1 eV on V) on a slab", "program": "dft"}, "notes": ["Those differ slightly, which adds to the error of any difference between the runs, and can by itself fail a check.", "The cut leaves half of one plane on each side, and a face that ends in a whole plane can have very different values.", "The slab's two sides differ, so its energy and stress are their means, and any pair of numbers is in the order of the terminations.", "In the slab's middle, the orbitals that have a U started from the crystal's own filling. Near its faces they went on from a thinner slab's, which had started from that too. The free atoms were slightly shaken. The outer ions' other fillings weren't searched, and one may lie lower.", "The slab is bare and stoichiometric. A learned potential (PET-OMat) chose its cut and starting positions, from which r²SCAN+U relaxed it, with its middle held.", "The remaining notes are on the crystal's structure and ground state.", "r²SCAN+U can choose the wrong magnetic order, or give one to a crystal that really has none.", "A U can give moments to a compound with one d electron that really has none, as it does the metal SrVO₃, and VO₂, whose ions really pair."], "caution": "Some of these results are doubtful; see the notes after them.", "values": {"mean_surface_energy_J_per_m2": null, "ionisation_energy_eV": null, "electron_affinity_eV": null}, "structure": {"cell": {"a": 8.506, "c": 5.229}, "sites": [["Ba", "4c", 0.1717, 0.6717, 0], ["V", "2a", 0, 0, 0.461], ["Si", "4c", 0.3704, 0.8704, 0.4778], ["O", "2a", 0, 0, 0.7722], ["O", "2b", 0.5, 0, 0.3656], ["O", "4c", 0.3714, 0.8714, 0.7826], ["O", "8d", 0.0775, 0.2055, 0.3456]], "relaxed_in": "r²SCAN+U (U = 1 eV on V)", "starting_structure": "a measured one from the Crystallography Open Database", "slab": {"atoms": 78, "thickness_A": 15.7, "surface_cell": {"a": 8.51, "b": 8.51, "gamma": 90.0}}}, "ground_state": {"method": "r²SCAN+U", "program": "dft", "energy_above_hull_meV_per_atom": 0, "magnetic_order": "antiferromagnetic", "kind_of_order_is_decided_in_this_method": false}, "notes_on_the_results": {"notes": ["The slab, or the cell that it's set against, may not have kept the crystal's state of spins and orbitals, since the slab has under a quarter of that cell's gap. So its figures are unreliable, and none is given as a value.", "The cut breaks 22.1 Ba–O (2.66 to 2.97 Å) bonds per nm², besides 5.5 Ba–O (3.37 Å) contacts, for the two new faces together.", "The remaining notes are on the crystal's structure and ground state.", "The magnetic order is undecided, since the lowest states are too close to rank with confidence.", "The gap depends on the order: in r²SCAN+U and on the same k-points, another state, with a net moment of 1.0 μB per formula unit, has a gap that is 0.10 eV narrower."], "on_the_method": {"known_error": "None applies, since it gives no value."}}, "run_times": {"this_property": ["The learned potential PET-OMat, first guess at the structure, which DFT may not use (26 atoms): 16 s on 4 vCPUs (AMD EPYC).", "The learned potential PET-OMat, screening and relaxations of candidate slabs, 5 runs: from 2.2 min (at most 96 atoms, 1 face) to 5.4 min (at most 96 atoms, 6 faces) on 16 vCPUs, summing to 18 min.", "r²SCAN+U single point, 12 runs (spin-polarised): from 17 s (26 atoms, 45 k-points) to 14 min (156 atoms, 6 k-points, cell with vacuum) on 16 vCPUs, summing to 35 min.", "r²SCAN+U single point, 2 runs (spin-polarised, cell with vacuum): 10 min (78 atoms, 49 k-points) and 28 min (156 atoms, 35 k-points) on 32 vCPUs.", "r²SCAN+U single point, 2 runs (26 atoms, spin-polarised): 33 s (36 k-points) and 35 s (32 k-points) on 4 vCPUs (AMD EPYC).", "r²SCAN+U relaxation in a fixed cell, 8 runs (spin-polarised): from 30 s (26 atoms, 32 k-points, 6 steps) to 11 min (26 atoms, 637 k-points, 6 steps) on 16 vCPUs (AMD EPYC), summing to 22 min.", "r²SCAN+U single point with band energies, 2 runs (78 atoms, spin-polarised, cell with vacuum): 4.1 min (8 k-points, bands at 22 k-points) and 5.5 min (12 k-points, bands at 29 k-points) on 16 vCPUs (AMD EPYC).", "r²SCAN+U single point with band energies (26 atoms, 36 k-points, bands at 1 k-point, spin-polarised): 39 s on 4 vCPUs (AMD EPYC).", "HSE06 single point with band energies (26 atoms, 36 k-points, bands at 5 k-points, spin-polarised): 63 s on 16 vCPUs (AMD EPYC).", "HSE06 single point (52 atoms, 3 k-points, spin-polarised, cell with vacuum): 25 min on 16 vCPUs (AMD EPYC).", "r²SCAN+U relaxation in a fixed cell, 2 runs (52 atoms, spin-polarised, cell with vacuum): 14 min (4 k-points, 8 steps) and 37 min (25 k-points, 5 steps) on 16 vCPUs (AMD EPYC).", "r²SCAN+U relaxation in a fixed cell (78 atoms, 25 k-points, spin-polarised, cell with vacuum, 15 steps): 1.8 h on 32 vCPUs (AMD EPYC).", "r²SCAN+U single point, 2 runs (49 k-points, spin-polarised, cell with vacuum): 8.7 min (52 atoms) and 60 min (78 atoms) on 32 vCPUs (AMD EPYC).", "r²SCAN+U single point (52 atoms, 9 k-points, spin-polarised, cell with vacuum): 2.8 min on 16 vCPUs (AMD EPYC).", "HSE06 single point, unfinished (52 atoms, 9 k-points, spin-polarised, cell with vacuum): 13 h on 16 vCPUs (AMD EPYC).", "Together these used 356 vCPU-hours.", "These runs were for 4 cuts of its faces together."]}}